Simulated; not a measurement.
{"formula": "YCu3V4O12", "space_group": "C2/m", "property": "a calculation that gave no result", "of": {"calculation": "small strains"}, "method": {"name": "small strains, for the crystal as relaxed in r²SCAN+U (U = 1 eV on V)", "program": "The DFT code for the ground state"}, "notes": ["The remaining notes are on the crystal's structure and ground state.", "The crystal's structure is within 0.1 Å of space group Im-3.", "r²SCAN binds monovalent Cu in oxides too weakly against divalent Cu and the metal, by about 0.1 eV for each Cu atom in our test against measurement. So it makes Cu₂O unstable against CuO and Cu, though the real one is stable.", "r²SCAN+U can choose the wrong magnetic order, or give one to a crystal that really has none.", "With a U, an order of the d orbitals can distort a crystal far more than it really does."], "caution": "The crystal's structure or ground state is in some doubt; see the notes after the results.", "structure": {"cell": {"a": 10.331, "b": 7.304, "c": 7.287, "beta": 134.69}, "sites": [["Y", "2a", 0, 0, 0], ["Cu", "2b", 0, 0.5, 0], ["Cu", "2c", 0, 0, 0.5], ["Cu", "2d", 0, 0.5, 0.5], ["V", "4e", 0.25, 0.25, 0], ["V", "4f", 0.25, 0.25, 0.5], ["O", "4i", 0.298, 0, 0.4789], ["O", "4i", 0.2995, 0, 0.1247], ["O", "8j", 0.0021, 0.1777, 0.2999], ["O", "8j", 0.178, 0.2964, 0.1725]], "relaxed_in": "r²SCAN+U (U = 1 eV on V)", "starting_structure": "a calculated one from the Materials Cloud three-dimensional crystals database, as copied in the data set Massive Atomic Diversity"}, "ground_state": {"method": "r²SCAN+U", "program": "dft", "energy_above_hull_meV_per_atom": 41, "magnetic_order": "ferrimagnetic"}, "notes_on_the_results": {"notes": ["A strained cell's electrons did not reach self-consistency.", "The remaining notes are on the crystal's structure and ground state.", "The crystal's relaxation began in space group Im-3 with 20 atoms in the primitive cell, and didn't keep that symmetry.", "The crystal comes out as a metal with its U, which suits insulators: a U favours moments, and an order of charges or orbitals that would open a gap can be missed."]}, "run_times": {"this_calculation": ["r²SCAN+U relaxation in a fixed cell for the elastic constants, 4 runs (20 atoms, 9×9×9 k-mesh, spin-polarised, 5 steps): 9.0 to 12 min each on 16 vCPUs (AMD EPYC), summing to 42 min.", "r²SCAN+U relaxation in a fixed cell for the elastic constants, with its SCF unconverged, 4 runs (20 atoms, 9×9×9 k-mesh, spin-polarised, 3 steps): 22 to 38 min each on 16 vCPUs (AMD EPYC), summing to 2.0 h.", "Together these used 44 vCPU-hours."]}}